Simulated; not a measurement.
{"formula": "AgMnCr4S8", "space_group": "F-43m", "property": "plasma frequency and Fermi velocity", "method": {"name": "r²SCAN", "program": "The DFT code and BoltzTraP2 26.3.1", "known_error": "In our tests on 28 metals, its plasma frequencies missed the measured ones by 13% in the median and were mostly too high, most of all in the magnets Fe and FeSn, at 1.7 and 2.6 times the measured."}, "notes": ["BoltzTraP2 interpolated the bands from 35 irreducible k-points. The sums over the Fermi surface are at 300 K, without spin–orbit coupling. The plasma frequency is Drude's, unscreened. All electrons are taken to have one mean free path λ, which isn't calculated. Correlations that make electrons heavier are left out.", "These are the figures of the magnetic order that is given, and can change much with that order.", "The remaining notes are on the crystal's structure and ground state.", "Without a U, r²SCAN can turn an insulating sulfide or selenide with moments into a metal, as r²SCAN did GaV₄S₈ in our tests, though most such metals had no gap in HSE06 either.", "r²SCAN can give a metal moments that are too large, or that the real one lacks, and can choose the wrong order."], "caution": "The crystal's structure or ground state is in some doubt; see the notes after the results.", "structure": {"cell": {"a": 10.129}, "sites": [["Ag", "4a", 0, 0, 0], ["Mn", "4c", 0.25, 0.25, 0.25], ["Cr", "16e", 0.6267, 0.6267, 0.6267], ["S", "16e", 0.3855, 0.3855, 0.3855], ["S", "16e", 0.8611, 0.8611, 0.8611]], "relaxed_in": "r²SCAN", "starting_structure": "a calculated one, made by putting other elements into a structure from the Materials Project or the Crystallography Open Database and relaxing it with the learned potential PET-OMat"}, "values": {"plasma_frequency_eV": 1.52, "rms_fermi_velocity_1e5_m_per_s": 2.14, "resistivity_times_mean_free_path_1e-16_ohm_m2": 48.6, "spin_polarisation_of_current_percent": 100}, "ground_state": {"method": "r²SCAN", "program": "dft", "energy_above_hull_meV_per_atom": 0, "magnetic_order": "ferromagnetic"}, "notes_on_the_results": {"notes": ["The mean plasma frequency is 1.52 eV for the majority spin and 0.00 eV for the minority spin, which add in squares. In these sums the two spins have 0.36 and 0.00 states per eV and atom. With one relaxation time, the current's spin polarisation is 100%, in favour of the majority spin.", "The remaining notes are on the crystal's structure and ground state.", "The Mn ions lie on a symmetry axis and, by a rough count from the net moment, may have their d level partly filled, and no run started from a Jahn–Teller distortion that alternates from ion to ion. So r²SCAN could have missed a gap that needs such a distortion, or an order of the orbitals or charges.", "The ground state's Fermi level lies about 0.3 eV below a gap of about 1.1 eV, with 1 hole between them for every 14 atoms."]}, "run_times": {"this_property": ["r²SCAN single point with band energies, 3 runs (14 atoms, 7×7×7 k-mesh, spin-polarised): from 12 s (bands at 35 k-points) to 59 s (bands at 320 k-points) on 16 vCPUs (AMD EPYC), summing to 85 s.", "BoltzTraP2, band interpolation and Boltzmann transport, 2 runs (14 atoms): 4 s (8 bands, 20 irreducible k-points) and 4 s (9 bands, 35 irreducible k-points) on 4 vCPUs (AMD EPYC).", "Together these used 23 vCPU-minutes."]}}